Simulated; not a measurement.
{"formula": "ZnAl5", "space_group": "Amm2", "property": "orbital make-up of the electronic states", "method": {"name": "r²SCAN, with Löwdin's projections of the states", "program": "our DFT code", "known_error": "In our tests on 61 crystals, our DFT code and VASP agreed within 0.05 eV on a centre and 1 point on a share nine times in ten, but another choice of orbitals often changes a share by 10 to 60% of itself, and typically moves a centre by 0.1 eV, or by 0.3 for an early metal's d and 0.7 for a metal's p."}, "notes": ["Our DFT code projects the states on free atoms' orbitals, made orthogonal by Löwdin's method, and our own script averages over energy, so counts and shares are approximate.", "A shell's centre is the mean energy of the middle 80% of its filled states, over all its element's atoms, and its marks are the means around their 10% and 90% points. Its count includes its share of the bonds, so a formally empty shell has one too.", "In our tests against measurement (in arXiv:1505.05245 and arXiv:2007.11150), r²SCAN put the d states of Zn and Cd 1.6 to 3.2 eV too high.", "Energies are from the Fermi level, and states are counted down to −17 eV. A shell may have gaps between its marks, so its centre is a mean and needn't be a level. Weight in a distant band can pull a mark far out, and the centre too.", "Densities of states are of both spins, and are converged to about 5%, except beside narrow peaks and in dips. Those at the Fermi level are averaged over about 0.1 eV, so beside a steep edge they take in its tail."], "caution": "Some of these results are doubtful; see the notes after them.", "values": {"filled_shells": {"Zn 3d": {"electrons_per_atom": 9.9, "centre_eV": -7.95, "lower_mark_eV": -8.3, "upper_mark_eV": -7.5}, "Al 3p": {"electrons_per_atom": 2.2, "centre_eV": -4.57, "lower_mark_eV": -9.1, "upper_mark_eV": -0.9}}, "states_at_the_fermi_level_per_eV_per_atom": 0.37, "mean_states_per_eV_per_atom_in_ranges_from_the_fermi_level": {"−1.5 to 0 eV": 0.36, "−0.3 to 0 eV": 0.35, "0 to 0.3 eV": 0.38, "0 to 1.5 eV": 0.39}, "shares_at_the_fermi_level_percent": {"Al 3p": 57, "Zn 3d": 1, "the rest": 42}, "states_at_the_fermi_level_per_eV_per_atom_of_its_element": {"Zn 3d": 0.015, "Al 3p": 0.26}}, "structure": {"cell": {"a": 4.669, "b": 2.802, "c": 14.521}, "sites": [["Zn", "2a", 0, 0, 0], ["Al", "2a", 0, 0, 0.3336], ["Al", "2a", 0, 0, 0.665], ["Al", "2b", 0.5, 0, 0.221], ["Al", "2b", 0.5, 0, 0.5536], ["Al", "2b", 0.5, 0, 0.8881]], "relaxed_in": "r²SCAN", "starting_structure": "a calculated one from the Alexandria database"}, "ground_state": {"method": "r²SCAN", "program": "our DFT code", "energy_above_hull_meV_per_atom": 60, "magnetic_order": "none"}, "notes_on_the_results": {"notes": ["Within 1.5 eV of the Fermi level the density of states, per eV and atom and averaged over about 0.1 eV, is highest (0.42) at +1.35 eV. Within 1.5 eV of the Fermi level it is lowest (0.33) at −0.40 eV.", "The rest of the states lies in shells that aren't named, such as most elements' outer s, or in no orbital, as between the atoms. At the Fermi level it is so large that the named shells are a poor description. Most metals' empty p shells aren't projected on, so their neighbours' counts and shares take in part of that weight.", "The remaining notes are on the crystal's structure and ground state.", "Another structure of this formula, one from Alexandria in space group P4/mmm, lies 44 meV per atom below the crystal."]}, "run_times": {"this_property": ["Our DFT code, r²SCAN single point with density of states (6 atoms, 1,352 k-points, 8,064-point k-mesh for the density of states): 45 s on 16 vCPUs (Intel Xeon)."]}}